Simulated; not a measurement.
{"series": "Guests put into the same voids of amorphous Ta₅₀C₂₅N₂₅, in which only the guest changes", "guest": "Y", "host": "amorphous Ta₅₀C₂₅N₂₅", "what": "One extra Y atom, put in turn into each cell's roomiest void and the roomiest that lies 4.5 Å or more from that, and the lowest way that was found out of the place in which it comes to rest. That can be the site of a host atom, which it has pushed away. These are single hops, often uphill or with neighbours moving too, and not a path across the film.", "method": "Plane-wave PAW DFT in our DFT code, in neutral cells at the host's own lattice, with a Gaussian smearing of 0.1 eV and no vibrational terms. r²SCAN relaxed the atoms to about 0.025 eV/Å, and ran climbing-image elastic bands to 0.06, at the one k-point (¼, ¼, ¼) and without the program's default test that a top has only one unstable direction. Its energies are single points with a search for lower electronic states, on a shifted 2×2×2 mesh, with a smooth cutoff centred on 510 eV, and are extrapolated to no smearing. PBEsol and RPBE have the same structures, scaled to the host's volume in that functional, with no relaxation or search of their own, so a very low barrier can come out negative. They start from r²SCAN's state, or for a foreign guest from V to Ni afresh, with a moment on it.", "search": "The learned potential PET-MAD-S 1.6 let the guest fall, up to six times, to any lower state that it found within 2 Å or behind a barrier under 0.3 eV. It then pulled it in up to 16 directions until it rested in a well 2 Å or more away, and relaxed up to six of those paths. r²SCAN ran up to four of the lowest. From r²SCAN's start, another learned potential then made bands to up to 32 points around the guest, and r²SCAN ran up to three of the lowest. Where r²SCAN met a lower start, both searches proposed again from there, for up to six rounds in all. r²SCAN's lowest band from the last start that moves the guest 1.8 Å or more is given, with any that ends in a well preferred.", "definitions": "The solution energy is the cell's with the guest, less the host's and that of an atom of the guest's element. Where the host relaxed to a lower state once the guest was taken out, that state is the reference (host_settled_by_eV). The barrier is the path's top over its start, and the top over the element is the sum of those two. Any settling of the glass along the path counts in its top and end. Where the guest's resting place includes the chief moves of a still lower state, which the same cell reached once a guest was taken out in another run, that one is the reference (host_settled_in_another_run_by_eV). An element's reference is its crystal, relaxed in each functional: hexagonal close-packed Y (μB an atom: 0.7 in r²SCAN, though the real metal is no magnet). A rate is (kT/h) exp(−barrier/kT), with that prefactor assumed, for a guest that is already at the start. It ignores the hop back, and so is no rate of diffusion. Neighbours lie within 0.45 Å of the sum of the two covalent radii. Charges and volumes are Bader's, and are null where the program warned of unstable basins at or beside the guest, and for Be, whose charges proved erratic. Moments are Hirshfeld's, and in a host that is otherwise no magnet a small one on the cell alone may be an artefact. atoms_near lists those within 3.6 Å of the guest, by their x, y and z from it in Å. band is at the one k-point, and gives each image's distance of the guest from its start in Å, and its energy in eV. Of the other bands, an unfinished one was usually stopped as too high, so its top is no saddle, and one to no well ends under 0.05 eV below its top. band's_warnings are the program's own codes. estimated_change_at_a_relaxed_volume_eV comes from the pressures and the bulk modulus, and isn't included in any value.", "lab_check": "This missed its check. It rests on three loose measurements of Cu's activation energy, with a mark of 25% on average. The last probably includes the energy of solution, and our mean top over the element is 58% under it. We found no value that we could use for amorphous Ta–N, Ta–Si–N, Ti–Si–N, W–N or a carbide. In 32 scored cases in metallic glasses the same barrier was on average 53% off, and too low in all. So these single hops' barriers and rates shouldn't be taken for those of long-range diffusion. No solution energy was checked.", "known_errors": "Sites differ, so in nitrides and carbides a case's mean solution energy has a standard error of about 0.24 eV (34% of its typical size), and its mean barrier one of 0.23 eV (18%). In other hosts those are 0.16 eV (26%) and 0.18 eV (16%). A missed path leaves a barrier too high, and a missed site leaves a solution energy too high and usually its barrier too low. A settling of the glass that no run exposed counts as binding, and leaves a solution energy too low. The later rounds of the search lowered the first round's top by over 0.1 eV in 161 of 791 voids. In 5% of hops the motion across the top is chiefly the host's, so the barrier of the guest's own step may differ. In 15 cases, a search twice as hard from another seed moved 90 solution energies by a mean of 0.24 eV (31% of their mean size): 22 down and 14 up by over 0.1 eV, and at worst by 2.0. It moved 88 barriers by a mean of 0.29 eV (22% of their mean size): 22 down and 24 up by over 0.1 eV, and at worst by 2.5. It moved those 15 cases' mean barriers by a mean of 0.16 eV (12% of their mean size). Going from the one k-point to the mesh moved 1309 barriers of voids and vacancies by a mean of 0.05 eV (5% of their mean size), and a 3×3×3 mesh then moved 16 voids' barriers by a mean of 0.02 eV (1% of their mean size). VASP's r²SCAN, on the same structures, differed from 23 barriers by a mean of 0.005 eV (0.5% of their mean size). The test of a top's order left 13 voids' barriers unchanged, 12 of them in metallic glasses. Three more, in trial cells of nitrides, gave no comparison, as the repeat found a lower start. No larger cell was tried.", "the_host": {"cells": "3 periodic cells with no surface, chosen from four or five for a low energy and no strong Bragg peak, though so small a cell can be partly ordered or demixed. Learned potentials quenched them from the melt (NEP89, under 1 GPa, at about 800 K/ps; PET-MAD-S 1.6 at about 400 K/ps), with springs to keep hot anions from pairing. The learned PET-MAD-S 1.6 annealed each briefly and kept whichever of 370 or more local disturbances, swaps of unlike atoms among them, lowered it, and r²SCAN relaxed it to about zero stress. Such a glass can still settle further, and a deposited film can be more porous, less pure or crystalline.", "atoms_in_a_cell": {"C": 28, "N": 28, "Ta": 56}, "in_r²SCAN_without_spin": {"density_g_cm3": 13.26, "one_cell's_rough_bulk_modulus_GPa": 240, "states_at_the_Fermi_level_per_eV_and_atom": 0.29, "mean_Bader_charges_e": {"C": -1.75, "N": -1.7, "Ta": 1.73}}}, "over_the_voids": {"solution_energy_eV": {"count": 6, "r²SCAN's_range": [-2.06, 1.93], "r²SCAN's_standard_error": 0.61, "methods'_agreement_beyond_0.05_eV": {"on_each_member's_sign": {"agree": 6, "disagree": 0}, "on_each_pair's_order": {"agree": 14, "disagree": 1}}}, "barrier_eV": {"count": 5, "r²SCAN's_range": [1.2, 6.07], "r²SCAN's_standard_error": 0.88, "methods'_agreement_beyond_0.05_eV": {"on_each_member's_sign": {"agree": 5, "disagree": 0}, "on_each_pair's_order": {"agree": 9, "disagree": 0, "too_close_to_tell": 1}}}, "top_over_the_element_eV": {"count": 5, "r²SCAN's_range": [0.9, 5.05], "r²SCAN's_standard_error": 0.81, "methods'_agreement_beyond_0.05_eV": {"on_each_member's_sign": {"agree": 5, "disagree": 0}, "on_each_pair's_order": {"agree": 10, "disagree": 0}}}}, "voids": [{"cell": 1, "solution_energy_eV": {"r²SCAN": 0.84, "PBEsol": 0.27, "RPBE": 0.86}, "barrier_eV": {"r²SCAN": 1.2, "PBEsol": 1.16, "RPBE": 1.26}, "top_over_the_element_eV": {"r²SCAN": 2.04, "PBEsol": 1.43, "RPBE": 2.12}, "end_over_start_eV": {"r²SCAN": 0.57, "PBEsol": 0.58, "RPBE": 0.65}, "log10_of_the_hop's_rate_per_s": {"100 °C": {"r²SCAN": -3.4, "PBEsol": -2.7, "RPBE": -4.1, "spread": 1.4}, "400 °C": {"r²SCAN": 4.1, "PBEsol": 4.5, "RPBE": 3.7, "spread": 0.8}}, "in_r²SCAN": {"start's_distance_from_the_void_Å": 0.1, "at_the_start": {"neighbours": {"C": {"count": 2, "shortest_Å": 2.28, "mean_Å": 2.39}, "N": {"count": 3, "shortest_Å": 2.33, "mean_Å": 2.36}, "Ta": {"count": 10, "shortest_Å": 2.82, "mean_Å": 3.13}}, "charge_e": 1.51, "volume_Å³": 12.5, "moment_μB": 0.0}, "host_atoms_displaced_over_1_Å_at_the_start": {}, "rise_in_the_cell's_pressure_on_insertion_GPa": 2.63, "estimated_change_at_a_relaxed_volume_eV": {"solution_energy": -0.13, "barrier": 0.05}, "at_the_top": {"neighbours": {"C": {"count": 4, "shortest_Å": 2.32, "mean_Å": 2.58}, "N": {"count": 2, "shortest_Å": 2.6, "mean_Å": 2.63}, "Ta": {"count": 11, "shortest_Å": 3.01, "mean_Å": 3.33}}, "charge_e": 1.63, "volume_Å³": 13.8, "moment_μB": 0.0}, "moving_most_across_the_top": "N, 2.7 Å from the guest", "at_the_end": {"neighbours": {"C": {"count": 2, "shortest_Å": 2.15, "mean_Å": 2.28}, "N": {"count": 3, "shortest_Å": 2.32, "mean_Å": 2.43}, "Ta": {"count": 12, "shortest_Å": 2.85, "mean_Å": 3.43}}, "charge_e": 1.69, "volume_Å³": 13.1, "moment_μB": 0.0}, "jump_Å": 2.53, "neighbours_left_behind": 7, "other_atoms_that_moved_over_1_Å": ["Ta 2.1", "C 1.1"], "band": [[0.0, 0.0], [0.1, 0.35], [1.0, 0.53], [1.3, 0.84], [1.5, 1.04], [1.6, 1.17], [1.6, 1.24], [1.8, 1.14], [2.2, 1.19], [2.4, 1.05], [2.5, 0.64]], "other_bands'_tops_eV": ["1.42 (unfinished)", "3.78 (unfinished)"], "moved_with_spin": false, "rise_in_the_cell's_pressure_from_start_to_top_GPa": -0.62}}, {"cell": 1, "solution_energy_eV": {"r²SCAN": -1.39, "PBEsol": -2.24, "RPBE": -1.08}, "barrier_eV": {"r²SCAN": 2.29, "PBEsol": 2.36, "RPBE": 1.94}, "top_over_the_element_eV": {"r²SCAN": 0.9, "PBEsol": 0.12, "RPBE": 0.86}, "end_over_start_eV": {"r²SCAN": 1.25, "PBEsol": 1.42, "RPBE": 0.93}, "log10_of_the_hop's_rate_per_s": {"100 °C": {"r²SCAN": -18.1, "PBEsol": -19.0, "RPBE": -13.3, "spread": 5.7}, "400 °C": {"r²SCAN": -4.0, "PBEsol": -4.5, "RPBE": -1.4, "spread": 3.1}}, "in_r²SCAN": {"start's_distance_from_the_void_Å": 0.8, "at_the_start": {"neighbours": {"C": {"count": 2, "shortest_Å": 2.3, "mean_Å": 2.5}, "N": {"count": 4, "shortest_Å": 2.38, "mean_Å": 2.44}, "Ta": {"count": 13, "shortest_Å": 2.95, "mean_Å": 3.31}}, "charge_e": 1.75, "volume_Å³": 12.6, "moment_μB": 0.0, "atoms_near": "C 0.92 -0.73 1.98; N -1.23 1.30 -1.57; N -1.65 1.08 1.37; N -1.82 -1.57 -0.26; N 1.06 2.21 0.73; C 0.90 -1.60 -1.98; Ta 0.30 0.50 -2.89; Ta 0.12 -2.64 1.64; Ta 0.20 2.98 -0.99; Ta 1.63 1.16 2.48; Ta -2.52 -0.46 -1.96; Ta 2.98 -0.93 0.93; Ta -0.99 0.14 3.13; Ta -3.10 -0.51 0.96; Ta 2.81 1.67 -0.53; Ta -2.66 2.13 -0.18; Ta -0.87 -2.92 -1.70; Ta -0.61 2.97 1.90"}, "host_atoms_displaced_over_1_Å_at_the_start": {"C": 1, "N": 4, "Ta": 3}, "rise_in_the_cell's_pressure_on_insertion_GPa": 0.0, "estimated_change_at_a_relaxed_volume_eV": {"solution_energy": 0.0, "barrier": -0.15}, "at_the_top": {"neighbours": {"C": {"count": 4, "shortest_Å": 2.32, "mean_Å": 2.4}, "Ta": {"count": 10, "shortest_Å": 2.89, "mean_Å": 3.24}}, "charge_e": 1.67, "volume_Å³": 13.7, "moment_μB": 0.0, "atoms_near": "C -1.18 0.64 1.89; C -0.46 -0.52 -2.26; C 1.88 -1.38 -0.74; C -0.97 -2.27 0.10; Ta -2.35 -0.99 1.36; Ta 1.62 0.18 -2.52; Ta 1.44 2.63 -0.69; N 0.89 -1.64 2.45; Ta 1.21 -2.78 0.81; N -3.20 -0.25 -0.37; Ta 0.45 -2.58 -1.96; Ta -0.13 2.36 2.27; Ta 3.24 -0.46 0.52; Ta -1.08 1.57 -2.77; Ta -2.29 -1.73 -1.88; N 3.06 1.73 0.58"}, "moving_most_across_the_top": "Ta, 3.3 Å from the guest", "at_the_end": {"neighbours": {"C": {"count": 4, "shortest_Å": 2.35, "mean_Å": 2.55}, "N": {"count": 1, "shortest_Å": 2.58, "mean_Å": 2.58}, "Ta": {"count": 13, "shortest_Å": 2.93, "mean_Å": 3.43}}, "charge_e": 1.66, "volume_Å³": 14.1, "moment_μB": 0.0}, "jump_Å": 2.52, "neighbours_left_behind": 10, "other_atoms_that_moved_over_1_Å": ["Ta 2.7", "C 1.7", "N 1.4"], "band": [[0.0, 0.0], [0.1, 1.24], [0.7, 1.9], [1.6, 2.15], [1.6, 2.22], [1.7, 2.35], [1.7, 1.98], [2.0, 2.42], [2.4], [2.5, 1.37], [2.5, 1.44]], "band's_warnings": ["neb_end_point"], "other_bands'_tops_eV": ["3.42 (unfinished)"], "moved_with_spin": false, "rise_in_the_cell's_pressure_from_start_to_top_GPa": 2.81}}, {"cell": 2, "solution_energy_eV": {"r²SCAN": -1.02, "PBEsol": -1.0, "RPBE": -1.0}, "barrier_eV": {"r²SCAN": 6.07, "PBEsol": 5.51, "RPBE": 5.57}, "top_over_the_element_eV": {"r²SCAN": 5.05, "PBEsol": 4.51, "RPBE": 4.57}, "end_over_start_eV": {"r²SCAN": 5.96, "PBEsol": 5.79, "RPBE": 5.42}, "log10_of_the_hop's_rate_per_s": {"100 °C": {"r²SCAN": -69.1, "PBEsol": -61.5, "RPBE": -62.4, "spread": 7.6}, "400 °C": {"r²SCAN": -32.3, "PBEsol": -28.1, "RPBE": -28.6, "spread": 4.2}}, "in_r²SCAN": {"start's_distance_from_the_void_Å": 1.0, "at_the_start": {"neighbours": {"C": {"count": 3, "shortest_Å": 2.38, "mean_Å": 2.49}, "N": {"count": 4, "shortest_Å": 2.4, "mean_Å": 2.58}, "Ta": {"count": 13, "shortest_Å": 2.98, "mean_Å": 3.35}}, "charge_e": 1.77, "volume_Å³": 12.8, "moment_μB": 0.0}, "host_atoms_displaced_over_1_Å_at_the_start": {"C": 3, "N": 2, "Ta": 2}, "rise_in_the_cell's_pressure_on_insertion_GPa": 4.51, "estimated_change_at_a_relaxed_volume_eV": {"solution_energy": -0.19, "barrier": -0.23}, "at_the_top": {"neighbours": {"C": {"count": 2, "shortest_Å": 2.28, "mean_Å": 2.52}, "N": {"count": 3, "shortest_Å": 2.41, "mean_Å": 2.57}, "Ta": {"count": 11, "shortest_Å": 2.8, "mean_Å": 3.43}}, "charge_e": 1.67, "volume_Å³": 14.5, "moment_μB": 0.0}, "moving_most_across_the_top": "the guest", "at_the_end": {"neighbours": {"C": {"count": 3, "shortest_Å": 2.17, "mean_Å": 2.69}, "N": {"count": 2, "shortest_Å": 2.26, "mean_Å": 2.37}, "Ta": {"count": 10, "shortest_Å": 2.72, "mean_Å": 3.05}}, "charge_e": 1.36, "volume_Å³": 12.9, "moment_μB": 0.0}, "jump_Å": 4.1, "neighbours_left_behind": 15, "other_atoms_that_moved_over_1_Å": ["C 1.2", "C 1.1", "N 1.0"], "band": [[0.0, 0.0], [0.1, 0.26], [0.1, 1.93], [0.2, 2.67], [0.4, 4.26], [2.5, 6.08], [3.4, 5.53], [3.4, 5.18], [3.6, 4.33], [4.0, 6.07], [4.1, 5.72]], "band's_warnings": ["neb_end_point"], "other_bands'_tops_eV": ["4.53 (to no well)", "4.53 (to no well)", "7.01 (unfinished)"], "moved_with_spin": false, "rise_in_the_cell's_pressure_from_start_to_top_GPa": 1.57}}, {"cell": 2, "solution_energy_eV": {"r²SCAN": 1.93, "PBEsol": 1.7, "RPBE": 1.95}, "barrier_eV": {"r²SCAN": 1.76, "PBEsol": 1.76, "RPBE": 1.58}, "top_over_the_element_eV": {"r²SCAN": 3.68, "PBEsol": 3.46, "RPBE": 3.52}, "end_over_start_eV": {"r²SCAN": 0.26, "PBEsol": 0.25, "RPBE": 0.24}, "log10_of_the_hop's_rate_per_s": {"100 °C": {"r²SCAN": -10.8, "PBEsol": -10.9, "RPBE": -8.4, "spread": 2.5}, "400 °C": {"r²SCAN": 0.0, "PBEsol": 0.0, "RPBE": 1.3, "spread": 1.3}}, "in_r²SCAN": {"start's_distance_from_the_void_Å": 0.4, "at_the_start": {"neighbours": {"C": {"count": 3, "shortest_Å": 2.59, "mean_Å": 2.73}, "N": {"count": 3, "shortest_Å": 2.2, "mean_Å": 2.39}, "Ta": {"count": 11, "shortest_Å": 2.62, "mean_Å": 3.17}}, "charge_e": 1.4, "volume_Å³": 12.7, "moment_μB": 0.0}, "host_atoms_displaced_over_1_Å_at_the_start": {"C": 1}, "rise_in_the_cell's_pressure_on_insertion_GPa": 3.53, "estimated_change_at_a_relaxed_volume_eV": {"solution_energy": -0.09, "barrier": -0.13}, "at_the_top": {"neighbours": {"C": {"count": 3, "shortest_Å": 2.39, "mean_Å": 2.58}, "N": {"count": 2, "shortest_Å": 2.1, "mean_Å": 2.3}, "Ta": {"count": 12, "shortest_Å": 2.64, "mean_Å": 3.32}}, "charge_e": 1.42, "volume_Å³": 13.5, "moment_μB": 0.0, "atoms_near": "N 0.98 -0.66 1.73; C -0.56 2.30 -0.33; N -1.95 -1.05 1.14; C 0.86 2.22 -0.76; Ta -1.32 -2.20 -0.63; Ta -0.67 1.12 -2.34; Ta 2.32 1.03 1.08; C -0.78 -1.02 -2.55; N 0.23 -3.09 0.71; Ta -2.00 0.66 2.42; Ta -0.65 -2.13 2.34; Ta -3.31 -0.08 -0.25; Ta 2.33 1.31 -2.14; N 3.32 -0.94 0.41; C -2.99 1.70 0.81; Ta 2.24 -2.30 1.50; N -2.82 0.86 -2.01"}, "moving_most_across_the_top": "the guest", "at_the_end": {"neighbours": {"C": {"count": 4, "shortest_Å": 2.3, "mean_Å": 2.56}, "N": {"count": 2, "shortest_Å": 2.2, "mean_Å": 2.33}, "Ta": {"count": 10, "shortest_Å": 2.63, "mean_Å": 3.14}}, "charge_e": 1.43, "volume_Å³": 12.8, "moment_μB": 0.0}, "jump_Å": 2.24, "neighbours_left_behind": 9, "other_atoms_that_moved_over_1_Å": ["Ta 1.2"], "band": [[0.0, 0.0], [0.0, 0.06], [0.1, 0.39], [0.2, 0.8], [0.5, 1.32], [0.8, 1.59], [1.1, 1.68], [1.4, 1.46], [1.8, 0.8], [2.1, 0.33], [2.2, 0.23]], "other_bands'_tops_eV": ["1.78", "5.58 (unfinished)"], "moved_with_spin": false, "rise_in_the_cell's_pressure_from_start_to_top_GPa": 1.19}}, {"cell": 3, "took_the_site_of_a_host_atom": "Ta", "solution_energy_eV": {"PBEsol": -1.3, "RPBE": -0.5}, "barrier_eV": {"PBEsol": 1.72, "RPBE": 1.48}, "top_over_the_element_eV": {"PBEsol": 0.42}, "end_over_start_eV": {"PBEsol": -0.55, "RPBE": -0.76}, "log10_of_the_hop's_rate_per_s": {"100 °C": {"r²SCAN": -9.9, "PBEsol": -10.4, "RPBE": -7.1, "spread": 3.3}, "400 °C": {"r²SCAN": 0.5, "PBEsol": 0.3, "RPBE": 2.0, "spread": 1.7}}, "in_r²SCAN": {"start's_distance_from_the_void_Å": 1.8, "at_the_start": {"neighbours": {"C": {"count": 2, "shortest_Å": 2.5, "mean_Å": 2.77}, "N": {"count": 4, "shortest_Å": 2.33, "mean_Å": 2.39}, "Ta": {"count": 10, "shortest_Å": 2.93, "mean_Å": 3.22}}, "charge_e": 1.67, "volume_Å³": 13.1, "moment_μB": 0.0}, "host_atoms_displaced_over_1_Å_at_the_start": {"Ta": 1}, "estimated_change_at_a_relaxed_volume_eV": {"solution_energy": -0.05, "barrier": -0.07}, "at_the_top": {"neighbours": {"C": {"count": 3, "shortest_Å": 2.42, "mean_Å": 2.56}, "N": {"count": 2, "shortest_Å": 2.19, "mean_Å": 2.45}, "Ta": {"count": 11, "shortest_Å": 2.8, "mean_Å": 3.2}}, "charge_e": 1.55, "volume_Å³": 13.3, "moment_μB": 0.0, "atoms_near": "N 1.84 -0.95 -0.71; C -0.57 -2.29 0.55; C -1.82 1.29 -1.04; N 2.12 1.67 -0.29; C -0.36 -0.85 -2.64; Ta 1.73 0.70 -2.09; Ta -0.79 -1.15 2.47; Ta -2.62 0.74 0.90; Ta 1.54 -2.63 0.67; C -1.18 1.00 2.71; Ta -0.70 3.02 -0.47; Ta -0.43 -2.70 -1.58; Ta 3.27 -0.14 0.50; Ta -2.65 -0.46 -2.02; Ta -0.89 1.45 -3.01; Ta 0.82 1.93 2.76; N -0.14 3.18 1.50"}, "moving_most_across_the_top": "Ta, 3.5 Å from the guest", "at_the_end": {"neighbours": {"C": {"count": 3, "shortest_Å": 2.32, "mean_Å": 2.5}, "N": {"count": 2, "shortest_Å": 2.21, "mean_Å": 2.24}, "Ta": {"count": 12, "shortest_Å": 2.84, "mean_Å": 3.26}}, "charge_e": 1.63, "volume_Å³": 12.4, "moment_μB": 0.0}, "jump_Å": 2.52, "neighbours_left_behind": 7, "other_atoms_that_moved_over_1_Å": ["Ta 2.2", "Ta 1.3"], "band": [[0.0, 0.0], [0.3, 0.58], [1.4], [1.6, 1.22], [1.8, 0.95], [1.8, 0.63], [1.9, 0.6], [2.2, 0.13], [2.4, 0.66], [2.5, 0.21], [2.5, -0.72]], "moved_with_spin": false, "rise_in_the_cell's_pressure_from_start_to_top_GPa": 0.98}}, {"cell": 3, "took_the_site_of_a_host_atom": "Ta", "no_barrier": "The search confirmed no path to another well. That sets no bound on its barrier.", "solution_energy_eV": {"r²SCAN": -2.06, "PBEsol": -2.3, "RPBE": -1.93}, "host_settled_in_another_run_by_eV": {"r²SCAN": 0.42}, "in_r²SCAN": {"start's_distance_from_the_void_Å": 2.3, "at_the_start": {"neighbours": {"C": {"count": 2, "shortest_Å": 2.36, "mean_Å": 2.5}, "N": {"count": 3, "shortest_Å": 2.27, "mean_Å": 2.33}, "Ta": {"count": 12, "shortest_Å": 3.07, "mean_Å": 3.41}}, "charge_e": 1.82, "volume_Å³": 13.4, "moment_μB": 0.0}, "host_atoms_displaced_over_1_Å_at_the_start": {"N": 2, "Ta": 1}, "rise_in_the_cell's_pressure_on_insertion_GPa": 3.65, "estimated_change_at_a_relaxed_volume_eV": {"solution_energy": -0.18}}}], "run_times": ["a search for paths on the learned potential PET-MAD-S 1.6 (113 atoms): 5,560 s on 16 vCPUs (AMD EPYC).", "r²SCAN relaxations and elastic bands in our DFT code, for a guest in a void, 11 runs (113 atoms): 16 to 176 s each on one H100.", "searches for saddles and their ends with a learned potential, and not DFT, 6 runs (113 atoms): 4 to 81 s each on one shared H100.", "searches for lower electronic states, and single points in r²SCAN, PBEsol and RPBE, in our DFT code, 7 runs (112 to 113 atoms): 42 to 142 s each on one H100.", "a search for paths on the learned potential PET-MAD-S 1.6, 3 runs (113 atoms): 1,209 to 1,699 s each on 4 vCPUs (AMD EPYC, Intel Xeon).", "r²SCAN relaxation of an element's crystal in our DFT code (2 atoms): 22 s on 8 vCPUs (AMD EPYC).", "PBEsol relaxation of an element's crystal in our DFT code (2 atoms): 14 s on 8 vCPUs (AMD EPYC).", "RPBE relaxation of an element's crystal in our DFT code (2 atoms): 13 s on 8 vCPUs (AMD EPYC).", "searches for lower electronic states, and single points in r²SCAN, PBEsol and RPBE, in our DFT code, 2 runs (112 atoms): 37 to 47 s each on one H200."]}